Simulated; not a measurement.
{"formula": "Sc3MgNi8", "space_group": "R3m", "property": "Bader charges", "method": {"name": "r²SCAN, with Bader's analysis of the density", "program": "our DFT code", "known_error": "In our tests on over 100 crystals, our DFT code's and VASP's mean charges of an element differed by 0.01 e in the median, and by about 0.3 e at most, in perchlorates, where our DFT code's match a calculation with all the electrons."}, "notes": ["Sites are numbered by element in the order of the structure's list, and are given only where an element's atoms differ by 0.05 e or more.", "A Bader charge is not an oxidation state: in a salt it's usually smaller, and in an alloy it also counts how the atoms share the space.", "Our own script averages the atoms' charges, and gives any maximum of the density on a bond between two like atoms of a non-metal or metalloid to those atoms.", "Electrons between the atoms, as in an electride, count as an atom's unless the density has a maximum there."], "values": {"mean_charges_e": {"Sc": 1.51, "Mg": 1.55, "Ni": -0.76}, "charges_of_unlike_sites_e": {"Ni1": -0.81, "Ni2": -0.71, "Ni3": -0.74, "Ni4": -0.78}, "mean_basin_volumes_Å3": {"Sc": 10.7, "Mg": 5.7, "Ni": 15.1}}, "structure": {"cell": {"a": 4.819, "c": 23.647}, "sites": [["Sc", "3a", 0, 0, 0], ["Sc", "3a", 0, 0, 0.1269], ["Sc", "3a", 0, 0, 0.5066], ["Mg", "3a", 0, 0, 0.6293], ["Ni", "3a", 0, 0, 0.3153], ["Ni", "3a", 0, 0, 0.8155], ["Ni", "9b", 0.1669, 0.8331, 0.3992], ["Ni", "9b", 0.1677, 0.8323, 0.8987]], "relaxed_in": "r²SCAN", "starting_structure": "a calculated one from the Alexandria database"}, "ground_state": {"method": "r²SCAN", "program": "our DFT code", "energy_above_hull_meV_per_atom": 1, "magnetic_order": "none"}, "run_times": {"this_property": ["Our DFT code, r²SCAN single point with Bader charges (12 atoms, 500 k-points): 45 s on 4 vCPUs (AMD EPYC)."]}}